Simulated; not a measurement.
{"material": "Cu(111) on Al-ended Nb₂AlC(0001) (211 MAX structure)", "family": "metal films on ceramics with which they would react", "design": {"metal": "Cu(111)", "substrate": "Nb2AlC(0001):Al"}, "interface": "Cu(111) on Al-ended Nb₂AlC(0001) (211 MAX structure)", "metal_structure": "fcc", "model": "A clean film on a clean face, at 0 K. It is strained to a common cell with at least six of its atoms to a layer, and never to a smaller one or a multiple of that, even where the two lattices match, so it usually meets the face at many different sites. The work of adhesion is the work to part them, or twice the metal's surface energy if that is less. The contact angle follows from it by the Young–Dupré equation.", "method": "r²SCAN+rVV10 with PAW at 450 eV, in the DFT code. The learned potential PET-MAD searched for the face's reconstruction and the film's placing, and DFT relaxed the lowest that it found, with the ceramic's lower half held and the film's outer layers rigid. There is no dipole correction. Each material's crystal and surface energy, and an insulator's band edges, were calculated once beforehand, and aren't among this design's timed runs.", "check_against_measurements": {"summary": "This method failed its check. On 45 pairs that would react, changes in the work of adhesion were 1.3 J/m² from those of liquid drops, mostly read at second hand, where 0.45 was allowed and predicting none gives 0.94. Under half of the large changes had the right sign. The drops' works were divided by 0.78, for temperature. A real drop lies on the products of its reaction, while this film lies on the unreacted crystal. The angle was not scored, and the height and any barrier are unchecked.", "properties": {}}, "warnings": ["This face's ending names its highest atoms, or an ionic crystal's highest cation, which needn't make up its whole outer plane."], "work_of_adhesion_J_per_m2": 3.51, "work_to_part_J_per_m2": 3.51, "work_to_part_before_sides_relax_J_per_m2": 3.65, "work_to_part_by_PET_MAD_J_per_m2": 2.9, "given_back_as_sides_relax_J_per_m2": {"film": 0.1, "ceramic": 0.04}, "contact_angle_degrees": 27, "metal_surface_energy_J_per_m2": 1.85, "ceramic_surface_energy_mean_of_both_faces_J_per_m2": 2.66, "first_layer_above_highest_ceramic_atom_angstrom": 2.07, "first_layer_to_nearest_ceramic_atom": {"Cu–Nb": {"least_angstrom": 4.25, "mean_angstrom": 4.47, "film_atoms": 13, "film_atoms_near_the_least": 10, "near_means_within_angstrom": 0.35}, "Cu–C": {"least_angstrom": 5.51, "mean_angstrom": 5.69, "film_atoms": 13, "film_atoms_near_the_least": 10, "near_means_within_angstrom": 0.35}, "Cu–Al": {"least_angstrom": 2.38, "mean_angstrom": 2.47, "film_atoms": 13, "film_atoms_near_the_least": 13, "near_means_within_angstrom": 0.35}}, "in_the_top_angstrom_of_a_cell_of_the_bare_face": "1 Al", "area_angstrom2": 74.9, "film_principal_strains": [0.0241, 0.0241], "angle_as_laid_between_film_shortest_in_plane_bond_and_face_shortest_repeat_degrees": 13.9, "k_mesh": [3, 3, 1], "crystals": ["Nb₂AlC is indexed in P63/mmc, with a = 3.099 Å, c = 13.924 Å, as DFT relaxed it. It started from the Materials Project's entry mp-996162, which PET-MAD relaxed first."], "structure_relaxed_by_PET_MAD": {"cell_angstrom": [[9.297, 0.0, 0.0], [-4.648, 8.051, 0.0], [0.0, 0.0, 30.913]], "elements": ["Nb", "Nb", "Nb", "Nb", "Nb", "Nb", "Nb", "Nb", "Nb", "C", "C", "C", "C", "C", "C", "C", "C", "C", "Nb", "Nb", "Nb", "Nb", "Nb", "Nb", "Nb", "Nb", "Nb", "Al", "Al", "Al", "Al", "Al", "Al", "Al", "Al", "Al", "Nb", "Nb", "Nb", "Nb", "Nb", "Nb", "Nb", "Nb", "Nb", "C", "C", "C", "C", "C", "C", "C", "C", "C", "Nb", "Nb", "Nb", "Nb", "Nb", "Nb", "Nb", "Nb", "Nb", "Al", "Al", "Al", "Al", "Al", "Al", "Al", "Al", "Al", "Cu", "Cu", "Cu", "Cu", "Cu", "Cu", "Cu", "Cu", "Cu", "Cu", "Cu", "Cu", "Cu", "Cu", "Cu", "Cu", "Cu", "Cu", "Cu", "Cu", "Cu", "Cu", "Cu", "Cu", "Cu", "Cu", "Cu", "Cu", "Cu", "Cu", "Cu", "Cu", "Cu", "Cu", "Cu", "Cu", "Cu", "Cu", "Cu", "Cu", "Cu", "Cu", "Cu", "Cu", "Cu", "Cu", "Cu", "Cu", "Cu", "Cu", "Cu", "Cu"], "positions_angstrom": [[0.001, 1.791, 5.5], [-1.548, 4.475, 5.5], [-3.098, 7.158, 5.5], [3.1, 1.791, 5.5], [1.551, 4.475, 5.5], [0.001, 7.158, 5.5], [6.199, 1.791, 5.5], [4.65, 4.475, 5.5], [3.1, 7.158, 5.5], [0.001, 0.002, 6.677], [-1.548, 2.686, 6.677], [-3.098, 5.369, 6.677], [3.1, 0.002, 6.677], [1.55, 2.686, 6.677], [0.001, 5.369, 6.677], [6.199, 0.002, 6.677], [4.649, 2.686, 6.677], [3.1, 5.369, 6.677], [1.55, 0.896, 7.939], [0.0, 3.58, 7.939], [-1.549, 6.264, 7.939], [4.649, 0.896, 7.939], [3.099, 3.58, 7.939], [1.55, 6.264, 7.939], [7.748, 0.896, 7.939], [6.198, 3.58, 7.939], [4.649, 6.264, 7.939], [0.0, 1.789, 10.19], [-1.55, 4.473, 10.19], [-3.099, 7.157, 10.19], [3.099, 1.789, 10.19], [1.55, 4.473, 10.19], [0.0, 7.157, 10.19], [6.198, 1.789, 10.19], [4.648, 4.473, 10.19], [3.099, 7.157, 10.19], [1.545, 0.9, 12.432], [-0.0, 3.582, 12.442], [-1.551, 6.254, 12.432], [4.657, 0.896, 12.432], [3.098, 3.585, 12.449], [1.559, 6.258, 12.448], [7.753, 0.893, 12.442], [6.196, 3.574, 12.442], [4.643, 6.256, 12.449], [-4.648, 8.052, 13.69], [-1.548, 2.682, 13.694], [-3.112, 5.352, 13.689], [-1.548, 8.051, 13.659], [1.544, 2.703, 13.689], [0.001, 5.364, 13.69], [1.572, 8.045, 13.687], [4.651, 2.683, 13.69], [3.1, 5.366, 13.713], [0.012, 1.792, 14.926], [-1.555, 4.476, 14.925], [-3.08, 7.147, 14.899], [3.088, 1.78, 14.9], [1.542, 4.49, 14.962], [0.004, 7.172, 14.897], [6.201, 1.776, 14.924], [4.642, 4.452, 14.964], [3.124, 7.155, 14.961], [1.564, 0.78, 17.142], [-0.11, 3.645, 17.18], [-1.452, 6.319, 17.138], [4.554, 0.928, 17.139], [2.846, 3.369, 17.194], [1.502, 6.576, 17.19], [7.864, 0.956, 17.181], [6.214, 3.433, 17.18], [4.968, 6.14, 17.195], [2.299, 8.14, 19.282], [4.832, 8.866, 19.248], [3.112, 10.705, 19.163], [1.299, 12.681, 19.289], [4.088, 6.411, 19.401], [7.52, 9.5, 19.18], [5.73, 11.266, 19.276], [3.82, 13.119, 19.246], [6.593, 7.068, 19.179], [0.671, 10.118, 19.248], [8.21, 11.984, 19.402], [10.972, 5.631, 19.385], [9.165, 7.49, 19.173], [2.706, 6.777, 21.381], [5.256, 7.42, 21.338], [3.432, 9.251, 21.295], [1.695, 11.138, 21.297], [-0.086, 12.998, 21.387], [7.756, 8.012, 21.276], [5.988, 9.838, 21.306], [4.198, 11.703, 21.291], [7.059, 5.57, 21.31], [10.222, 8.63, 21.307], [8.495, 10.471, 21.339], [6.697, 12.31, 21.381], [9.52, 6.145, 21.332], [3.107, 5.33, 23.357], [5.61, 5.95, 23.357], [3.822, 7.808, 23.357], [2.034, 9.666, 23.357], [0.246, 11.524, 23.357], [8.113, 6.569, 23.357], [6.325, 8.427, 23.357], [4.537, 10.285, 23.357], [2.75, 12.143, 23.357], [10.616, 7.188, 23.357], [8.828, 9.046, 23.357], [7.04, 10.904, 23.357], [5.252, 12.762, 23.357], [2.392, 8.22, 25.413], [4.895, 8.84, 25.413], [3.107, 10.698, 25.413], [1.319, 12.556, 25.413], [4.18, 6.362, 25.413], [7.398, 9.459, 25.413], [5.61, 11.317, 25.413], [3.822, 13.175, 25.413], [6.683, 6.982, 25.413], [0.604, 10.078, 25.413], [8.113, 11.936, 25.413], [10.974, 5.743, 25.413], [9.186, 7.601, 25.413]]}, "structure_relaxed_by_DFT": {"cell_angstrom": [[9.297, 0.0, 0.0], [-4.648, 8.051, 0.0], [0.0, 0.0, 30.913]], "elements": ["Nb", "Nb", "Nb", "Nb", "Nb", "Nb", "Nb", "Nb", "Nb", "C", "C", "C", "C", "C", "C", "C", "C", "C", "Nb", "Nb", "Nb", "Nb", "Nb", "Nb", "Nb", "Nb", "Nb", "Al", "Al", "Al", "Al", "Al", "Al", "Al", "Al", "Al", "Nb", "Nb", "Nb", "Nb", "Nb", "Nb", "Nb", "Nb", "Nb", "C", "C", "C", "C", "C", "C", "C", "C", "C", "Nb", "Nb", "Nb", "Nb", "Nb", "Nb", "Nb", "Nb", "Nb", "Al", "Al", "Al", "Al", "Al", "Al", "Al", "Al", "Al", "Cu", "Cu", "Cu", "Cu", "Cu", "Cu", "Cu", "Cu", "Cu", "Cu", "Cu", "Cu", "Cu", "Cu", "Cu", "Cu", "Cu", "Cu", "Cu", "Cu", "Cu", "Cu", "Cu", "Cu", "Cu", "Cu", "Cu", "Cu", "Cu", "Cu", "Cu", "Cu", "Cu", "Cu", "Cu", "Cu", "Cu", "Cu", "Cu", "Cu", "Cu", "Cu", "Cu", "Cu", "Cu", "Cu", "Cu", "Cu", "Cu", "Cu", "Cu", "Cu"], "positions_angstrom": [[0.001, 1.791, 5.5], [-1.548, 4.475, 5.5], [-3.098, 7.158, 5.5], [3.1, 1.791, 5.5], [1.551, 4.475, 5.5], [0.001, 7.158, 5.5], [6.199, 1.791, 5.5], [4.65, 4.475, 5.5], [3.1, 7.158, 5.5], [0.001, 0.002, 6.677], [-1.548, 2.686, 6.677], [-3.098, 5.369, 6.677], [3.1, 0.002, 6.677], [1.55, 2.686, 6.677], [0.001, 5.369, 6.677], [6.199, 0.002, 6.677], [4.649, 2.686, 6.677], [3.1, 5.369, 6.677], [1.55, 0.896, 7.939], [0.0, 3.58, 7.939], [-1.549, 6.264, 7.939], [4.649, 0.896, 7.939], [3.099, 3.58, 7.939], [1.55, 6.264, 7.939], [7.748, 0.896, 7.939], [6.198, 3.58, 7.939], [4.649, 6.264, 7.939], [0.0, 1.789, 10.19], [-1.55, 4.473, 10.19], [-3.099, 7.157, 10.19], [3.099, 1.789, 10.19], [1.55, 4.473, 10.19], [0.0, 7.157, 10.19], [6.198, 1.789, 10.19], [4.648, 4.473, 10.19], [3.099, 7.157, 10.19], [1.547, 0.899, 12.431], [-0.001, 3.582, 12.436], [-1.552, 6.257, 12.431], [4.654, 0.895, 12.431], [3.098, 3.584, 12.447], [1.557, 6.259, 12.446], [7.753, 0.893, 12.436], [6.194, 3.574, 12.436], [4.644, 6.257, 12.447], [-4.639, 8.054, 13.681], [-1.549, 2.683, 13.68], [-3.11, 5.357, 13.68], [-1.549, 8.051, 13.654], [1.548, 2.698, 13.68], [-0.006, 5.372, 13.679], [1.565, 8.045, 13.679], [4.648, 2.675, 13.681], [3.1, 5.366, 13.705], [0.01, 1.792, 14.911], [-1.556, 4.478, 14.91], [-3.081, 7.148, 14.903], [3.084, 1.779, 14.904], [1.534, 4.491, 14.935], [-0.0, 7.173, 14.9], [6.197, 1.777, 14.91], [4.642, 4.45, 14.937], [3.124, 7.161, 14.934], [1.54, 0.804, 17.148], [-0.11, 3.648, 17.169], [-1.456, 6.291, 17.144], [4.574, 0.94, 17.144], [2.837, 3.449, 17.182], [1.565, 6.547, 17.178], [7.862, 0.951, 17.169], [6.196, 3.433, 17.17], [4.91, 6.106, 17.182], [2.306, 8.127, 19.265], [4.828, 8.89, 19.246], [3.108, 10.707, 19.188], [1.282, 12.687, 19.272], [4.09, 6.421, 19.397], [7.526, 9.512, 19.145], [5.728, 11.282, 19.264], [3.8, 13.109, 19.242], [6.58, 7.08, 19.144], [0.686, 10.107, 19.245], [8.212, 11.981, 19.398], [10.962, 5.629, 19.38], [9.163, 7.481, 19.139], [2.704, 6.773, 21.358], [5.253, 7.43, 21.314], [3.427, 9.249, 21.274], [1.69, 11.148, 21.275], [-0.092, 13.006, 21.364], [7.757, 8.017, 21.242], [5.995, 9.848, 21.283], [4.202, 11.707, 21.273], [7.047, 5.578, 21.286], [10.225, 8.623, 21.284], [8.501, 10.473, 21.315], [6.703, 12.314, 21.358], [9.514, 6.143, 21.309], [3.107, 5.331, 23.316], [5.61, 5.95, 23.316], [3.822, 7.808, 23.316], [2.035, 9.666, 23.316], [0.247, 11.524, 23.316], [8.113, 6.569, 23.316], [6.326, 8.427, 23.316], [4.538, 10.285, 23.316], [2.75, 12.143, 23.316], [10.616, 7.189, 23.316], [8.828, 9.047, 23.316], [7.041, 10.905, 23.316], [5.253, 12.763, 23.316], [2.392, 8.221, 25.372], [4.895, 8.84, 25.372], [3.107, 10.698, 25.372], [1.32, 12.556, 25.372], [4.18, 6.363, 25.372], [7.398, 9.46, 25.372], [5.61, 11.318, 25.372], [3.822, 13.176, 25.372], [6.683, 6.982, 25.372], [0.604, 10.079, 25.372], [8.113, 11.937, 25.372], [10.974, 5.744, 25.372], [9.186, 7.602, 25.372]]}, "notes_on_the_results": {"warnings": ["By PET-MAD's energies of known phases, these two would react, by 0.03 eV an atom. This is their contact before any new phase has grown."]}, "run_times": ["search of a film's placings with PET-MAD (124 atoms): 63 s on 16 vCPUs (AMD EPYC).", "r²SCAN+rVV10 relaxation of a slab, 5 runs (52 to 124 atoms): 29 to 256 s each on 16 vCPUs (AMD EPYC)."]}